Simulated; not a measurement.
{"formula": "CsRbGeOS2", "space_group": "C2/m", "property": "orbital make-up of the electronic states", "method": {"name": "r²SCAN+rVV10, with Löwdin's projections of the states", "program": "our DFT code", "known_error": "In our tests on 61 crystals, our DFT code and VASP agreed within 0.05 eV on a centre and 1 point on a share nine times in ten, but another choice of orbitals often changes a share by 10 to 60% of itself, and typically moves a centre by 0.1 eV, or by 0.3 for an early metal's d and 0.7 for a metal's p."}, "notes": ["Our DFT code projects the states on free atoms' orbitals, made orthogonal by Löwdin's method, and our own script averages over energy, so counts and shares are approximate.", "A shell's centre is the mean energy of the middle 80% of its filled states, over all its element's atoms, and its marks are the means around their 10% and 90% points. Its count includes its share of the bonds, so a formally empty shell has one too.", "Energies are from the valence-band top, and states are counted down to −12 eV, or −17 for Cs 5p, Rb 4p and Ge 4s. A shell may have gaps between its marks, so its centre is a mean and needn't be a level. Weight in a distant band can pull a mark far out, and the centre too.", "The shares of the highest filled and the lowest empty state are means over any states that are degenerate with them. Those within 0.3 eV can differ, since a flatter band nearby can outweigh that state.", "The empty d shell of Cs isn't projected on, so the other atoms' shares take in part of that weight.", "These states are calculated without spin–orbit coupling, which would split Cs 5p and Rb 4p.", "The remaining notes are on the crystal's structure and ground state.", "The gap in r²SCAN+rVV10 is typically 20 to 30% too narrow, by our tests."], "caution": "Some of these results are doubtful; see the notes after them.", "values": {"filled_shells": {"Cs 5p": {"electrons_per_atom": 6.0, "centre_eV": -7.15, "lower_mark_eV": -7.4, "upper_mark_eV": -6.6}, "Rb 4p": {"electrons_per_atom": 6.0, "centre_eV": -9.95, "lower_mark_eV": -10.1, "upper_mark_eV": -9.8}, "Ge 4s": {"electrons_per_atom": 0.9, "centre_eV": -8.52, "lower_mark_eV": -12.4, "upper_mark_eV": -5.2}, "Ge 4p": {"electrons_per_atom": 1.6, "centre_eV": -4.82, "lower_mark_eV": -11.3, "upper_mark_eV": -1.5}, "O 2p": {"electrons_per_atom": 5.0, "centre_eV": -2.97, "lower_mark_eV": -6.2, "upper_mark_eV": -1.0}, "S 3p": {"electrons_per_atom": 4.9, "centre_eV": -0.92, "lower_mark_eV": -3.7, "upper_mark_eV": -0.1}}, "shares_within_0.3_eV_of_the_valence_band_top_percent": {"S 3p": 92, "O 2p": 4, "the rest": 4}, "shares_within_0.3_eV_of_the_conduction_band_bottom_percent": {"S 3p": 18, "Ge 4s": 13, "O 2p": 3, "the rest": 65}, "shares_of_the_highest_filled_state_percent": {"S 3p": 90, "O 2p": 5, "Ge 4p": 1, "the rest": 4}, "shares_of_the_lowest_empty_state_percent": {"S 3p": 14, "Ge 4s": 11, "O 2p": 2, "the rest": 72}}, "structure": {"cell": {"a": 13.896, "b": 6.836, "c": 9.489, "beta": 128.85}, "sites": [["Cs", "4i", 0.0624, 0, 0.3049], ["Rb", "4i", 0.3112, 0, 0.2024], ["Ge", "4i", 0.3925, 0, 0.833], ["O", "4g", 0, 0.3135, 0], ["S", "4i", 0.2182, 0, 0.7828], ["S", "4i", 0.3893, 0, 0.6033]], "relaxed_in": "r²SCAN+rVV10", "starting_structure": "a calculated one from the Open Quantum Materials Database"}, "ground_state": {"method": "r²SCAN+rVV10", "program": "our DFT code", "energy_above_hull_meV_per_atom": 13, "magnetic_order": "none"}, "notes_on_the_results": {"notes": ["What a shell has below the lowest energy that is counted, as in the 2s bands of N, O and F, is left out, so its count can be short. That limit may run through a band here, so the marks and centres of Ge 4p may depend on it.", "The highest energy at which Cs 5p holds most of the states is −6.95 eV, with no empty range between that and the next filled states. The highest energy at which Rb 4p holds most of the states is −9.80 eV, and the next band begins 2.25 eV above that.", "The rest of the states lies in shells that aren't named, such as most elements' outer s, or in no orbital, as between the atoms. At the conduction-band bottom it is so large that the named shells are a poor description. Most metals' empty p shells aren't projected on, so their neighbours' counts and shares take in part of that weight."]}, "run_times": {"this_property": ["Our DFT code, r²SCAN+rVV10 single point with density of states (12 atoms, 5×5×5 k-mesh, 10×10×10 k-mesh for the density of states): 81 s on 16 vCPUs (Intel Xeon)."]}}